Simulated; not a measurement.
{"formula": "Sr2Ti2Sb2OF2", "space_group": "I4/mmm", "property": "vacancy", "of": {"defect": "O vacancy", "charge": 0}, "method": {"name": "r²SCAN supercell, relaxed in a fixed cell", "program": "dft", "known_error": "In 25 pure metals the vacancy's energy was 0.3 eV from the measured one on average and up to 1.1 eV off, and O's in twelve oxides 0.8 eV and up to 1.9; no alloy or metallic compound was checked, and of magnetic compounds only two oxides, whose O vacancies were 0.3 and 0.9 eV too high."}, "notes": ["It is in an antiferromagnetic supercell of 72 atoms that repeats every 11.6 Å.", "In the compound the chemical potential of O is at most its element's, and wherever it is lower, the vacancy costs less by as much.", "The values leave out spin–orbit coupling.", "The remaining notes are on the crystal's structure and ground state.", "Without a U, r²SCAN can turn an insulating oxide or halide with moments into a metal.", "r²SCAN can give a metal moments that are too large, or that the real one lacks, and can choose the wrong order."], "caution": "The crystal's structure or ground state is in some doubt; see the notes after the results.", "structure": {"cell": {"a": 4.118, "c": 20.983}, "sites": [["Sr", "4e", 0, 0, 0.1838], ["Ti", "4c", 0, 0.5, 0], ["Sb", "4e", 0, 0, 0.4041], ["O", "2a", 0, 0, 0], ["F", "4d", 0, 0.5, 0.25]], "relaxed_in": "r²SCAN", "starting_structure": "a calculated one from the Materials Project"}, "values": {"formation_energy_with_its_atom_put_in_its_element_eV": 5.84, "the_same_with_no_atom_moved_eV": 6.14, "element_as": "O₂ molecules", "change_of_net_moment_muB": 0.2}, "ground_state": {"method": "r²SCAN", "program": "dft", "energy_above_hull_meV_per_atom": 0, "magnetic_order": "antiferromagnetic"}, "notes_on_the_results": {"notes": ["Relaxing moves the nearest atoms: 4 Ti by 0.15 Å outwards on average.", "A learned potential (PET-OMat) gave DFT its first guess, and found no other low minimum by pushing the atoms around this vacancy.", "The remaining notes are on the crystal's structure and ground state.", "In its magnetic order, a distortion strains the crystal by up to 0.6% and shifts atoms by up to 0.05 Å, which is averaged out in the structure that is given."]}, "run_times": {"this_property": ["The learned potential PET-OMat, relaxations of a supercell with a vacancy (71 atoms, 1 defect position): 79 s on 16 vCPUs (AMD EPYC).", "r²SCAN relaxation in a fixed cell, 2 runs (18 k-points, spin-polarised): 3.9 min (72 atoms, 6 steps) and 4.8 min (71 atoms, 7 steps) on 16 vCPUs (AMD EPYC).", "r²SCAN single point, 3 runs (spin-polarised): from 26 s (18 atoms, 72 k-points) to 2.3 min (71 atoms, 18 k-points) on 16 vCPUs (AMD EPYC), summing to 4.6 min.", "r²SCAN single point (71 atoms, 120 k-points, spin-polarised): 10 min on 32 vCPUs (AMD EPYC).", "Together these used 9.5 vCPU-hours.", "Its runs, timed or not, include those on the perfect crystal, but not any shared ones behind its element's energy."]}}